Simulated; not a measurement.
{"formula": "YCuTe2", "space_group": "P3m1", "property": "point defect", "of": {"defect": "Mg on Y's site"}, "method": {"name": "HSE06 supercell at one k-point, with the atoms held where r²SCAN+rVV10 left them after a search in PBEsol, and corrected for its size", "program": "VASP 6.6.1, with our DFT code for the band gap and the permittivities, and pydefect 0.10.1 for the correction"}, "notes": ["Charges from +1 to −1 were calculated, in a supercell of 48 atoms whose images lie 11.0 Å apart. There, at one mean-value k-point, away from Γ, VASP relaxed eight defect structures with PBEsol, and then, with r²SCAN+rVV10, the best at each charge that the defect held. A relaxation stops, often at its first step in the second functional, once it is predicted to gain under 4 meV more in the first or 8 meV in the second, and that gain is counted. One that runs out of steps may have up to 50 meV left. The size correction (after Kumagai and Oba) uses a static permittivity of 13.5 to 18.2 by axis.", "Only the nearest neighbours are listed, so longer bonds may be left out.", "A shallow level's depth isn't the hybrid's own, since the model takes its mass and permittivity from the study in r²SCAN.", "The remaining notes are on the crystal's structure and ground state.", "r²SCAN+rVV10 puts Cu's and Ag's filled d levels too high, so such a compound's gap is typically 0.6 to 1.1 eV too narrow, and can close.", "With spin–orbit coupling a gap in r²SCAN+rVV10 is usually too narrow, so it needn't be nearer the real one than the gap without."], "caution": "Some of these results are doubtful; see the notes after them.", "values": {"host_band_gap_eV": 1.13, "stable_charges": [0, -1], "transition_levels": [{"charges": "0/-1", "above_valence_band_eV": 0.02, "below_conduction_band_eV": 1.1, "kind": "shallow acceptor"}]}, "structure": {"cell": {"a": 4.323, "c": 6.856}, "sites": [["Y", "1a", 0, 0, 0], ["Cu", "1b", "1/3", "2/3", 0.3732], ["Te", "1b", "1/3", "2/3", 0.7523], ["Te", "1c", "2/3", "1/3", 0.2771]], "relaxed_in": "r²SCAN+rVV10", "starting_structure": "a calculated one from the Open Quantum Materials Database"}, "ground_state": {"method": "r²SCAN+rVV10", "program": "our DFT code", "energy_above_hull_meV_per_atom": 29, "magnetic_order": "none"}, "notes_on_the_results": {"notes": ["VASP then ran HSE06 on two of the defect's structures and on the perfect cell, with the atoms held. Those are the states that were stable in r²SCAN or might become so, and the hybrid hasn't tested any other charge. The valence-band top is the perfect cell's highest level, moved by r²SCAN's step from its k-point to the true top, and the gap of 1.1 eV is HSE06's by our DFT code. These values leave out spin–orbit coupling, which narrows the ground state's gap by 0.23 eV.", "As the Fermi level rises through the gap, the defect's charge goes from 0 to −1. (0/−1) is shallow: no deeper state of its hole was found, and a hydrogen-like model with a calculated band mass of 0.42 free-electron masses binds it by roughly 0.021 eV. No positive state was found to be stable in the gap.", "Counting from the valence-band top, the study from r²SCAN+rVV10's energies, in the same gap, has (0/−1) shallow, about 0.021 eV from the valence-band top by a hydrogen-like model.", "At a charge of −1, it has 4 Te at 2.77 to 3.37 Å, where Y had 6 Te at 3.02 to 3.14 Å and 3 Cu at 3.57 Å (of which 3 Cu are now 4.03 to 4.06 Å away and 2 Te are now 3.38 to 3.40 Å away), and lies 0.6 Å off the site.", "In HSE06 some of the charge is in a band at a charge of 0, so that state is left out.", "These further numbers aren't settled. A state at a charge of 0 isn't counted, since some of the charge is in a band. If it is counted, then by HSE06's own states, at 0 and −1, (0/−1) lies 0.01 eV inside the valence band. The energy of so spread a hole depends on the cell. At its one k-point, the perfect crystal's highest filled level lies 0.24 eV below the valence-band top, and the hole gains up to 0.10 eV by exchange with itself.", "The remaining notes are on the crystal's structure and ground state.", "Another structure of this formula, one from the Materials Project in space group P2/m, lies 7 meV per atom below the crystal."], "on_the_method": {"known_error": "Only two deep acceptors' levels were checked, which were 0.06 and 0.13 eV deeper than measured."}}, "run_times": {"this_property": ["Our DFT code, r²SCAN single point, 2 runs (4 atoms): 6 s (108 k-points) and 9 s (450 k-points) on 4 vCPUs (AMD EPYC).", "Our DFT code, r²SCAN single point with band energies, 3 runs (4 atoms, 243 k-points): from 10 s (bands at 12 k-points) to 15 s (bands at 142 k-points) on 4 vCPUs (AMD EPYC), summing to 36 s.", "Our DFT code, HSE06 single point with band energies (4 atoms, 196 k-points, bands at 3 k-points): 43 s on 16 vCPUs (AMD EPYC).", "Our DFT code, HSE06 single point (4 atoms, 196 k-points): 27 s on 16 vCPUs (AMD EPYC).", "Our DFT code, r²SCAN single point with band energies (4 atoms, 240 k-points, bands at 4 k-points): 5 s on 4 vCPUs (AMD EPYC).", "Our DFT code, r²SCAN DFPT Γ-point phonons, permittivity and Born charges with their ground state (4 atoms, 196 k-points, 700-point k-mesh for the density and further k-points of its own for the field's response): 81 s on 4 vCPUs (AMD EPYC).", "pydefect, finite-size charge corrections, 8 runs: 2 to 3 s each on 4 vCPUs (Intel Xeon), summing to 17 s.", "Its runs, timed or not, include those on the perfect crystal, and the semilocal search for the defect's structures."]}}